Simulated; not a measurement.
{"formula": "Ni4RhZn5", "space_group": "P4/mmm", "property": "orbital make-up of the electronic states", "method": {"name": "r²SCAN, with Löwdin's projections of the states", "program": "our DFT code", "known_error": "In our tests on 61 crystals, our DFT code and VASP agreed within 0.05 eV on a centre and 1 point on a share nine times in ten, but another choice of orbitals often changes a share by 10 to 60% of itself, and typically moves a centre by 0.1 eV, or by 0.3 for an early metal's d and 0.7 for a metal's p."}, "notes": ["Our DFT code projects the states on free atoms' orbitals, made orthogonal by Löwdin's method, and our own script averages over energy, so counts and shares are approximate.", "A shell's centre is the mean energy of the middle 80% of its filled states, over all its element's atoms, and its marks are the means around their 10% and 90% points. Its count includes its share of the bonds, so a formally empty shell has one too.", "In our tests against measurement (in arXiv:1505.05245 and arXiv:2007.11150), r²SCAN put the d states of Zn and Cd 1.6 to 3.2 eV too high.", "Energies are from the Fermi level, and states are counted down to −12 eV, or −17 for Zn 3d. A shell may have gaps between its marks, so its centre is a mean and needn't be a level. Weight in a distant band can pull a mark far out, and the centre too.", "Densities of states are of both spins, and are converged to about 5%, except beside narrow peaks and in dips. Those at the Fermi level are averaged over about 0.1 eV, so beside a steep edge they take in its tail.", "The rest of the states lies in shells that aren't named, such as most elements' outer s, or in no orbital, as between the atoms. Most metals' empty p shells aren't projected on, so their neighbours' counts and shares take in part of that weight."], "values": {"filled_shells": {"Ni 3d": {"electrons_per_atom": 9.1, "centre_eV": -1.76, "lower_mark_eV": -3.3, "upper_mark_eV": -0.9}, "Rh 4d": {"electrons_per_atom": 8.8, "centre_eV": -2.21, "lower_mark_eV": -5.1, "upper_mark_eV": -0.7}, "Zn 3d": {"electrons_per_atom": 10.0, "centre_eV": -7.3, "lower_mark_eV": -7.8, "upper_mark_eV": -6.6}}, "states_at_the_fermi_level_per_eV_per_atom": 0.38, "mean_states_per_eV_per_atom_in_ranges_from_the_fermi_level": {"−1.5 to 0 eV": 1.34, "−0.3 to 0 eV": 0.39, "0 to 0.3 eV": 0.34, "0 to 1.5 eV": 0.33}, "shares_at_the_fermi_level_percent": {"Ni 3d": 55, "Rh 4d": 8, "Zn 3d": 1, "the rest": 36}, "states_at_the_fermi_level_per_eV_per_atom_of_its_element": {"Ni 3d": 0.52, "Rh 4d": 0.31, "Zn 3d": 0.011}}, "structure": {"cell": {"a": 2.917, "c": 14.007}, "sites": [["Ni", "2g", 0, 0, 0.2081], ["Ni", "2g", 0, 0, 0.4026], ["Rh", "1a", 0, 0, 0], ["Zn", "1d", 0.5, 0.5, 0.5], ["Zn", "2h", 0.5, 0.5, 0.1083], ["Zn", "2h", 0.5, 0.5, 0.3047]], "relaxed_in": "r²SCAN", "starting_structure": "a calculated one from the Alexandria database"}, "ground_state": {"method": "r²SCAN", "program": "our DFT code", "energy_above_hull_meV_per_atom": 9, "magnetic_order": "none"}, "notes_on_the_results": {"notes": ["Within 1.5 eV of the Fermi level the density of states, per eV and atom and averaged over about 0.1 eV, is highest (3.02) at −1.15 eV. It stays above half of that from −1.93 to −0.93 eV, which reaches beyond those 1.5 eV. Within 1.5 eV of the Fermi level it is lowest (0.27) at +1.35 eV."]}, "run_times": {"this_property": ["Our DFT code, r²SCAN single point with density of states (10 atoms, 432 k-points, 2,420-point k-mesh for the density of states): 23 s on 16 vCPUs (AMD EPYC)."]}}